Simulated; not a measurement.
{"formula": "BaRh4Sb2O12", "space_group": "I4/m", "property": "electric field gradients and quadrupole couplings", "method": {"name": "r²SCAN", "program": "dft", "known_error": "In our tests on 74 crystals, 83 quadrupole couplings of various elements lay typically 10% from the measured ones, and within 25% four times in five, though small ones can be far off."}, "notes": ["The gradients are for atoms at rest. Vzz is the tensor's principal value of largest size. A coupling is the size of eQVzz/h, for the isotope's tabulated quadrupole moment Q (Stone, IAEA, INDC(NDS)-0833, 2021). A site's number counts its element's sites in the structure's order.", "Spin–orbit coupling is left out, which can move the gradients at and beside Sb. In our tests it moved some heavy elements' by next to nothing, and Bi's in Bi₂Se₃ by over half.", "The remaining notes are on the crystal's structure and ground state.", "In our tests on compounds of Rh, Ir, Pd, Pt or Au with oxygen or a halogen, the gap in r²SCAN was typically 30 to 50% narrower than HSE06's, which may itself be too wide."], "caution": "Some of these results are doubtful; see the notes after them.", "values": {"sites": {"Ba": {"Vzz_1e21_V_per_m2": 11.9, "asymmetry": 0.0, "isotope": "137Ba", "quadrupole_coupling_size_MHz": 67.7, "highest_NQR_line_MHz": 33.9}, "Rh": {"Vzz_1e21_V_per_m2": -4.38, "asymmetry": 0.99}, "Sb": {"Vzz_1e21_V_per_m2": 7.03, "asymmetry": 0.21, "Vzz_axis": "at right angles to c", "isotope": "121Sb", "quadrupole_coupling_size_MHz": 92.4, "highest_NQR_line_MHz": 27.5}, "O1": {"Vzz_1e21_V_per_m2": -3.86, "asymmetry": 0.04, "isotope": "17O", "quadrupole_coupling_size_MHz": 2.39, "highest_NQR_line_MHz": 0.716}, "O2": {"Vzz_1e21_V_per_m2": -13.3, "asymmetry": 0.4, "isotope": "17O", "quadrupole_coupling_size_MHz": 8.2, "highest_NQR_line_MHz": 2.39}, "O3": {"Vzz_1e21_V_per_m2": -13.4, "asymmetry": 0.18, "isotope": "17O", "quadrupole_coupling_size_MHz": 8.3, "highest_NQR_line_MHz": 2.47}, "O4": {"Vzz_1e21_V_per_m2": -4.68, "asymmetry": 0.75, "isotope": "17O", "quadrupole_coupling_size_MHz": 2.89, "highest_NQR_line_MHz": 0.798}}}, "structure": {"cell": {"a": 10.148, "c": 9.365}, "sites": [["Ba", "4e", 0, 0, 0.2165], ["Rh", "16i", 0.1508, 0.3294, 0.1672], ["Sb", "8h", 0.1656, 0.6447, 0], ["O", "8h", 0.1541, 0.1971, 0], ["O", "8h", 0.1629, 0.4529, 0], ["O", "16i", 0.0465, 0.6669, 0.1648], ["O", "16i", 0.1496, 0.1989, 0.3358]], "relaxed_in": "r²SCAN", "starting_structure": "a guess, made by putting other elements into another crystal's structure, and relaxing or resizing it with learned potentials"}, "ground_state": {"method": "r²SCAN", "program": "dft", "energy_above_hull_meV_per_atom": 0, "magnetic_order": "none"}, "notes_on_the_results": {"notes": ["By Löwdin's projections, Sb's p orbital along the axis of Vzz holds 0.57 electrons, and the two across it 0.59 each on average. These counts move charge from anions to cations, so they compare only between sites with like neighbours, and to about 0.03 electron. In our tests an imbalance of under 0.2 electron followed the gradient poorly.", "Where the asymmetry is near 1, Vzz's sign and axis say little."]}, "run_times": {"this_property": ["r²SCAN single point with electric field gradients (38 atoms, 96 k-points): 13 s on 16 vCPUs (AMD EPYC).", "r²SCAN single point (38 atoms, 96 k-points): 17 s on 16 vCPUs (AMD EPYC).", "Together these used 8.0 vCPU-minutes."]}}